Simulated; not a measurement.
{"formula": "BaBiO(AsO4)", "space_group": "P-1", "property": "relaxed structure and formation energy", "method": {"name": "r²SCAN", "program": "dft", "known_error": "On oxides and halides in our tests, it missed measured formation enthalpies by 0.07 eV per atom and volumes by 1% on average. Its competing phases and elements may have used any of our builds. Put on one zero, their energies agreed within 0.13 meV per atom in nine of ten, but about one magnetic run in fifty ended in another state."}, "notes": ["A learned potential took the relaxation's first steps, and DFT finished it. No distortion of lower symmetry was looked for, except any that an order of spins or orbitals brings, so the crystal may be unstable against one.", "The values with spin–orbit coupling rest on a further run, with no atom moved. All the others leave it out. In our tests on four compounds of Pb, formation energies lay 0.12 eV per atom below measured enthalpies on average without the coupling, and 0.03 below with it.", "The hull is built from a list of measured and predicted phases of these elements, in the same method. Most of those were relaxed by a learned potential and then loosely by DFT, which in a few left the potential's cell as it was.", "Without spin–orbit coupling, which lowers free atoms of Tl, Pb, Bi and Po, the cohesive energy is too high.", "A label such as O1 counts that element's sites, in the structure's order.", "Our list of phases has no other structure of this formula, so none was compared.", "With spin–orbit coupling a gap in r²SCAN is usually too narrow, so it needn't be nearer the real one than the gap without."], "values": {"formation_energy_eV_per_atom": -2.002, "energy_above_hull_meV_per_atom": 2, "cohesive_energy_eV_per_atom": 4.68, "band_gap_eV": 4.0, "gap_is_direct": true, "least_direct_gap_eV": 4.0, "density_g_per_cm3": 6.02, "volume_Å3_per_atom": 17.27, "magnetic_order": "none", "formation_energy_with_spin_orbit_eV_per_atom": -1.946, "band_gap_with_spin_orbit_eV": 3.68, "least_direct_gap_with_spin_orbit_eV": 3.68, "dimensions_of_bonding": 3, "is_polar": false, "nearest_neighbours_Å": {"As–O": 1.67, "Bi–O": 2.08, "Ba–O": 2.67}, "neighbours": {"Ba": "9 O (8 at 2.67 to 2.99 and 1 at 3.42 Å) [2 more O at 4.06 to 4.08 Å]", "Bi": "5 O at 2.08 to 2.39 Å", "As": "4 O (1 at 1.67, 1 at 1.69 and 2 at 1.71 Å) [AsO₄ tetrahedron, angles 105 to 113°]", "O1": "1 As at 1.67 Å and 2 Ba at 2.67 and 2.75 Å", "O2": "1 As at 1.69 Å, 1 Bi at 2.39 Å (As–O–Bi 117°) and 1 Ba at 2.74 Å", "O3": "2 Bi at 2.08 and 2.26 Å (104° apart) and 2 Ba at 2.74 and 2.83 Å", "O4": "1 As at 1.71 Å, 1 Bi at 2.37 Å (As–O–Bi 143°) and 2 Ba at 2.82 and 3.42 Å", "O5": "1 As at 1.71 Å, 1 Bi at 2.38 Å (As–O–Bi 128°) and 2 Ba at 2.89 and 2.99 Å"}, "shortest_distances_of_other_pairs_Å": {"Bi–Bi": 3.42, "Ba–As": 3.5, "Ba–Bi": 3.97}, "lowest_mixture_of_other_formulas": [{"formula": "Ba3(AsO4)2", "space_group": "R-3m", "share_of_atoms": 0.494, "formation_energy_eV_per_atom": -2.524, "structure_is_from": "the Materials Project"}, {"formula": "BaBi6O4(AsO4)4", "space_group": "P-1", "share_of_atoms": 0.342, "formation_energy_eV_per_atom": -1.575, "structure_is_by_analogy": true}, {"formula": "Bi24O33(AsO4)2", "space_group": "P222", "share_of_atoms": 0.164, "formation_energy_eV_per_atom": -1.328, "structure_is_by_analogy": true}], "energy_above_that_mixture_meV_per_atom": 2}, "structure": {"cell": {"a": 6.257, "b": 7.193, "c": 7.257, "alpha": 106.93, "beta": 103.16, "gamma": 108.85}, "sites": [["Ba", "2i", 0.1871, 0.3371, 0.1311], ["Bi", "2i", 0.3872, 0.9521, 0.7444], ["As", "2i", 0.1777, 0.3537, 0.6523], ["O", "2i", 0.0229, 0.6374, 0.2312], ["O", "2i", 0.0423, 0.178, 0.4032], ["O", "2i", 0.2746, 0.9672, 0.9954], ["O", "2i", 0.3414, 0.5939, 0.6507], ["O", "2i", 0.3867, 0.294, 0.7913]], "relaxed_in": "r²SCAN", "before_relaxation": {"source": "a guess, made by putting other elements into another crystal's structure, and relaxing or resizing it with learned potentials", "space_group": "P-1", "cell": {"a": 6.276, "b": 7.185, "c": 7.253, "alpha": 107.2, "beta": 103.37, "gamma": 108.57}, "sites": [["Ba", "2i", 0.1855, 0.3374, 0.1295], ["Bi", "2i", 0.386, 0.9488, 0.7432], ["As", "2i", 0.1817, 0.3522, 0.6506], ["O", "2i", 0.018, 0.6349, 0.2332], ["O", "2i", 0.0461, 0.1752, 0.4005], ["O", "2i", 0.2743, 0.9639, 0.9959], ["O", "2i", 0.3462, 0.5918, 0.6486], ["O", "2i", 0.3891, 0.2928, 0.7924]]}}, "notes_on_the_results": {"notes": ["Through its 9 O, Ba shares edges with 4 Ba, 3 Bi and 3 As, and corners with 3 Bi and 1 As. Through its 5 O, Bi shares edges with 3 Ba and 1 Bi, and corners with 3 Ba and 3 As. Through its 4 O, As shares edges with 3 Ba, and corners with 1 Ba and 3 Bi.", "The formation energy is relative to bcc Ba, rhombohedral Bi, black As (not its usual form) and O₂ molecules.", "The relaxed crystal is itself among the listed phases, one built by analogy with a form of CaBiAsO₅.", "No moments survive from a start with parallel spins.", "The band gap is direct, at the zone-boundary point k = (0.5, −0.5, 0). Here k is in the reciprocal axes of the conventional cell.", "Without spin–orbit coupling, a wide gap in r²SCAN of an oxide of Bi is typically within about 10% of the measured edge of absorption."]}, "run_times": {"relaxation_and_ground_state": ["The learned potential PET-MAD, first guess at the structure, which DFT may not use (16 atoms): 14 s on 4 vCPUs (AMD EPYC).", "r²SCAN single point, 2 runs (16 atoms): 11 s (36 k-points, spin-polarised) and 14 s (150 k-points) on 16 vCPUs (AMD EPYC).", "r²SCAN single point (16 atoms, 36 k-points): 14 s on 4 vCPUs (AMD EPYC).", "r²SCAN relaxation (16 atoms, 36 k-points, 6 steps): 12 s on 16 vCPUs (AMD EPYC).", "r²SCAN single point with band energies, 2 runs (16 atoms, 36 k-points): 9 s (bands at 38 k-points) and 19 s (bands at 154 k-points) on 16 vCPUs (AMD EPYC).", "r²SCAN+SOC single point with band energies, 2 runs (16 atoms, 36 k-points): 19 s (with a search for the band edges over many further k-points) and 20 s (bands at 13 k-points) on 16 vCPUs (AMD EPYC).", "Together these used 30 vCPU-minutes."]}}